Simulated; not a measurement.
{"formula": "TiV2Pt", "space_group": "Ama2", "property": "magnetic ground state among collinear orders", "method": {"name": "r²SCAN", "program": "dft", "known_error": "On metals of V to Ni other than oxides and halides in our tests, it told rightly whether a magnet has a net moment or is an antiferromagnet in 82 of 96, made strong magnets' net moments 14% too large on average, and gave moments to 13 of 22 that have no magnetic order. Its competing phases and elements may have used one too. Put on one zero, their energies agreed within 0.13 meV per atom in nine of ten, but about one magnetic run in fifty ended in another state."}, "notes": ["The moments are spins alone, and a site's is that within a sphere whose radius is about 0.4 of its atom's shortest bond.", "A label such as V2 counts that element's sites, in the structure's order.", "The values with spin–orbit coupling rest on a further run, with no atom moved and the spins started along c. All the others leave it out.", "Plain r²SCAN's moments in the antiferromagnetic metals that we tested were about right where the measured ones are large, but 1 to 2 μB too high where those are about 2 μB or less. Plain r²SCAN also gives moments, small or large, to many metals that have no magnetic order."], "caution": "Some of these results are doubtful; see the notes after them.", "values": {"magnetic_order": "antiferromagnetic", "kind_of_order_is_decided_in_this_method": false, "net_moment_μB_per_formula_unit": 0.0, "site_moments_μB": {"V2": [0.66, -0.66]}, "with_spin_orbit": {"sizes_of_spin_moments_μB": {"V": {"from": 0.03, "to": 0.63}}}, "without_it_on_the_same_k_points": {"sizes_of_spin_moments_μB": {"V": {"from": 0.03, "to": 0.68}}}, "list_of_orders": [{"order": "the ground state's order (spins opposed in all of the V2–V2 pairs at 4.55 Å)", "energy_meV_per_magnetic_atom": -3.4}, {"order": "no moments", "energy_meV_per_magnetic_atom": 0}, {"order": "spins opposed in all of the V1–V1 pairs at 2.42 Å (0.5 μB on only half of the V)", "energy_meV_per_magnetic_atom": 0.3}]}, "structure": {"cell": {"a": 4.842, "b": 6.9, "c": 6.892}, "sites": [["Ti", "4b", 0.25, 0.127, 0], ["V", "4a", 0, 0, 0.3777], ["V", "4b", 0.25, 0.3764, 0.2485], ["Pt", "4b", 0.25, 0.2508, 0.6252]], "relaxed_in": "r²SCAN", "starting_structure": "a calculated one from the Open Quantum Materials Database"}, "ground_state": {"method": "r²SCAN", "program": "dft", "energy_above_hull_meV_per_atom": 7}, "notes_on_the_results": {"notes": ["By their coarse meshes of k-points, the list's energies can be several meV off.", "The magnetic order is undecided, since the lowest states are too close to rank with confidence. The values are for one of them. Spins are parallel out to 2.96 Å, and opposed in all of the V2–V2 pairs at 4.56 Å and in none at 4.84 Å. The spins form alternating (001) layers, 3.4 Å apart. DFT often gives a metal weak moments that the real one lacks, so this one's may not be real.", "This is the lowest state found from ten collinear starts. The list's distances and energies, per magnetic atom, are from rougher runs with fewer k-points, on the structure relaxed from parallel spins. With the two compared states relaxed and with the full k-points, this state lies 3.9 meV per magnetic atom below the state without moments. The atoms that count as magnetic here are half of the V."]}}